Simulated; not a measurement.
{"formula": "MnPd3Cu2", "space_group": "P-3m1", "property": "relaxed structure and formation energy", "method": {"name": "r²SCAN", "program": "dft", "known_error": "On magnetic metals in our tests, it missed measured formation enthalpies by 0.08 eV per atom and volumes by 2% on average. Its competing phases and elements may have used any of our builds. Put on one zero, their energies agreed within 0.13 meV per atom in nine of ten, but about one magnetic run in fifty ended in another state."}, "notes": ["A learned potential took the relaxation's first steps, and DFT finished it. No distortion of lower symmetry was looked for, except any that an order of spins or orbitals brings, so the crystal may be unstable against one.", "The hull is built from a list of measured and predicted phases of these elements, in the same method. Most of those were relaxed by a learned potential and then loosely by DFT, which in a few left the potential's cell as it was.", "In our tests the cohesive energies of 22 transition metals missed by 0.4 eV per atom on average, and a compound carries its elements' errors in proportion.", "The states at the Fermi level are averaged over about 0.1 eV.", "A label such as Pd1 counts that element's sites, in the structure's order.", "The formation energy is relative to antiferromagnetic δ-Mn (lower in r²SCAN than its usual form), fcc Pd (ferromagnetic in r²SCAN, unlike the real metal; the moments lower that metal by about 10 meV per Pd atom) and fcc Cu.", "r²SCAN can give a metal moments that are too large, or that the real one lacks, and can choose the wrong order."], "caution": "Some of these results are doubtful; see the notes after them.", "structure": {"cell": {"a": 4.27, "c": 5.226}, "sites": [["Mn", "1a", 0, 0, 0], ["Pd", "1b", 0, 0, 0.5], ["Pd", "2d", "1/3", "2/3", 0.1746], ["Cu", "2d", "1/3", "2/3", 0.669]], "relaxed_in": "r²SCAN", "before_relaxation": {"source": "a guess, made by putting other elements into another crystal's structure, and relaxing or resizing it with learned potentials", "space_group": "P-3m1", "cell": {"a": 4.273, "c": 5.239}, "sites": [["Mn", "1a", 0, 0, 0], ["Pd", "1b", 0, 0, 0.5], ["Pd", "2d", "1/3", "2/3", 0.1757], ["Cu", "2d", "1/3", "2/3", 0.6689]]}}, "values": {"formation_energy_eV_per_atom": -0.291, "energy_above_hull_meV_per_atom": 1, "cohesive_energy_eV_per_atom": 4.18, "band_gap_eV": 0.0, "states_at_fermi_level_per_eV_per_atom": 0.24, "unenhanced_sommerfeld_coefficient_mJ_per_K2_per_mol_of_atoms": 0.56, "density_g_per_cm3": 10.08, "volume_Å3_per_atom": 13.76, "magnetic_order": "ferromagnetic", "kind_of_order_is_decided_in_this_method": false, "net_moment_μB_per_formula_unit": 4.77, "dimensions_of_bonding": 3, "is_polar": false, "nearest_neighbours_Å": {"Pd–Cu": 2.58, "Mn–Pd": 2.61}, "neighbours": {"Mn": "8 Pd (2 at 2.61 and 6 at 2.63 Å) and 6 Cu at 3.01 Å", "Pd1": "2 Mn at 2.61 Å, 6 Cu at 2.62 Å and 6 Pd at 3.00 Å", "Pd2": "5 Cu (1 at 2.58, 3 at 2.60 and 1 at 2.64 Å), 3 Mn at 2.63 Å and 6 Pd (3 at 3.00 and 3 at 3.07 Å)", "Cu": "8 Pd at 2.58 to 2.64 Å, 3 Mn at 3.01 Å and 3 Cu at 3.03 Å"}, "lowest_mixture_of_other_formulas": [{"formula": "MnPd4Cu3", "space_group": "P4/mmm", "share_of_atoms": 0.667, "formation_energy_eV_per_atom": -0.257, "structure_is_from": "Alexandria"}, {"formula": "MnPd2Cu", "space_group": "P4/mmm", "share_of_atoms": 0.333, "formation_energy_eV_per_atom": -0.364, "structure_is_from": "OQMD"}], "energy_above_that_mixture_meV_per_atom": 1}, "notes_on_the_results": {"notes": ["Another structure of this formula, one from Alexandria in space group Cmmm, lies 1 meV per atom below the crystal, which counts as a tie, and has nearly the same volume.", "The relaxed crystal is itself among the listed phases, one built by analogy with a form of MgPd₃Cu₂.", "The magnetic order is undecided, since the lowest states are too close to rank with confidence."]}, "run_times": {"relaxation_and_ground_state": ["The learned potential PET-OMat, first guess at the structure, which DFT may not use (6 atoms): 10 s on 4 vCPUs (AMD EPYC).", "r²SCAN single point, 8 runs (spin-polarised): from 7 s (6 atoms, 135 k-points) to 24 s (6 atoms, 1,152 k-points) on 4 vCPUs (AMD EPYC), summing to 2.0 min.", "r²SCAN single point, 7 runs (spin-polarised): from 15 s (12 atoms, 432 k-points, light settings) to 90 s (24 atoms, 288 k-points) on 16 vCPUs (AMD EPYC), summing to 5.7 min.", "r²SCAN relaxation (6 atoms, 525 k-points, spin-polarised, 5 steps): 11 s on 16 vCPUs (AMD EPYC).", "r²SCAN single point with band energies (6 atoms, 1,152 k-points, bands at 250 k-points, spin-polarised): 19 s on 16 vCPUs (AMD EPYC).", "Together these used 1.8 vCPU-hours."]}}